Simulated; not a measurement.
{"material": "amorphous SiO₂/largely crystalline HfO₂ with an oxide layer of 75% Ga and 25% Nb", "family": "dipole layers between amorphous silica and largely crystalline hafnia", "design": {"dopant": "Nb", "codopant": "Ga", "share": 75}, "added_cations_1e14_per_cm2": {"Ga": 5.44, "Nb": 1.81}, "method": "Learned potentials made this structure. NEP89 quenched the two films, and PET-MAD relaxed them, and then, with every mass set to 25 u, melted the middle of the stack at 5000 K, held it at 3200 K for 4.5 ps, cooled it to 1400 K in 9 ps and then to 100 K, and relaxed it. r²SCAN at 500 eV (PAW, Γ point, dipole correction) then relaxed it for up to 12 steps, towards 0.12 eV/Å. Atoms tagged 0 stayed where the potentials put them, and those tagged 2 moved as one body. The undoped stacks' and crystalline oxides' values were calculated beforehand in the DFT code, with the same PAW files. A threshold shift is the vacuum step of a blank, which is the same stack with a layer of HfO₂, less this stack's.", "check_against_measurements": "This method missed its check: for six elements, differences between mean shifts were 0.32 V off, where 0.25 was allowed and predicting no change gives 0.44. That supports a large change's direction, and not its size. The other quantities are unchecked. No measured shift was compared for Ga. No measured shift was compared for Nb.", "limits": "There is no silicon channel, gate metal or fixed charge, and the layer was put at the interface by hand. The potentials have no explicit long-range electrostatics. PET-MAD's energies favour large dipoles more than r²SCAN's do, so it probably exaggerates differences between layers. The slab's free faces can set its gap. The melt's height is fixed by an assumed volume for each oxide, which the added thickness mostly repeats.", "note": "This is one small glass. Its step scatters from glass to glass by 0.6 to 1.2 V, depending on the layer, so only the mean of many is a prediction. A state's shares are as the DFT code divides it among the atoms, and another division would give other shares.", "zero_of_the_shifts": "The blank only adds HfO₂ to HfO₂, which should shift nothing, yet its vacuum step lies 0.26 ± 0.05 V from that of the stack with no layer, for an unknown cause. So the zero of these shifts is unsure by about that much, and those from the blank were mostly more negative than the measured ones.", "threshold_shift_of_all_cells_V": {"mean": 0.107, "standard_error": 0.062, "cells": 126, "mean_from_the_stack_with_no_layer": 0.369}, "r2SCAN": {"vacuum_step_hafnia_less_silica_eV": -1.581, "slab_gap_eV": 3.96, "highest_filled_state_shares": {"O": 0.95, "Si": 0.01, "Hf": 0.02, "Ga": 0.02, "Nb": 0.0}, "lowest_empty_state_shares": {"O": 0.38, "Si": 0.02, "Hf": 0.04, "Ga": 0.1, "Nb": 0.46}, "threshold_shift_V": 0.167, "largest_force_left_eV_per_angstrom": 0.053, "dopants": {"Ga": {"effective_coordination_number": 3.91, "oxygen_bond_angstrom": 1.854, "share_of_its_oxygens_on_Si": 0.26, "share_of_its_oxygens_on_Hf": 0.37}, "Nb": {"effective_coordination_number": 4.19, "oxygen_bond_angstrom": 1.892, "share_of_its_oxygens_on_Si": 0.25, "share_of_its_oxygens_on_Hf": 0.25}}, "Si_O_Si_bridges": 45, "oxygens_on_one_Si": 6, "O_O_bonds": 0}, "structure_from_the_learned_potentials": {"cell_angstrom": [10.5, 10.5, 29.0], "elements": "O O O O O Si Si O Si Si Si O Si Si O O O Si O Si Si O O Si Si Si O O O O O Si O O O O O O O O Si O O O Si O O O O O O O O Si O O O Si Si O Si Si Si O Si O Si O O O O O Hf O O O Hf O Hf O O O O O O O Hf O O O Hf Hf O O O O Hf O O O O O O Hf Hf O Hf O Hf O O Hf O O Hf Hf O O Hf O Hf O Hf O Hf O Hf O O Hf O Hf O O Hf O O O O O O O Hf Hf Ga O Ga O O O Ga O O Nb O O Ga O O O O O Nb O Ga Ga", "tags": "1010110000001111001011010011000100110011101000010101110010110100101101102112222212121122122122212121111111122221112221122112111222121212212112111111111111111111111111", "positions_angstrom": [[1.366, 6.879, 11.731], [6.463, 9.793, 5.376], [10.031, 5.881, 13.252], [7.145, 3.904, 5.757], [7.374, 2.959, 11.538], [9.446, 0.76, 9.229], [5.062, 9.721, 6.214], [4.737, 3.018, 6.3], [2.286, 0.317, 6.294], [1.471, 7.931, 7.563], [6.609, 5.971, 8.65], [3.157, 4.156, 8.03], [6.55, 6.643, 11.798], [0.443, 7.177, 13.016], [1.206, 7.842, 9.174], [9.347, 6.094, 16.189], [5.326, 6.929, 8.275], [5.747, 4.28, 6.492], [10.064, 8.484, 12.499], [3.699, 2.698, 7.49], [2.092, 7.127, 10.342], [2.589, 5.65, 9.958], [3.79, 0.089, 5.658], [6.228, 1.935, 12.09], [8.681, 3.822, 6.325], [6.807, 9.943, 8.644], [10.065, 10.236, 10.386], [4.583, 9.671, 12.093], [4.597, 8.189, 6.105], [6.177, 4.528, 8.043], [0.676, 4.201, 8.669], [3.768, 1.875, 10.134], [8.748, 3.639, 7.945], [8.982, 10.395, 5.437], [1.255, 7.422, 14.368], [6.594, 6.135, 10.251], [1.889, 9.407, 7.006], [8.011, 6.479, 7.929], [9.886, 2.176, 9.838], [7.814, 0.628, 9.174], [2.184, 4.258, 9.297], [4.516, 2.015, 8.709], [4.873, 2.11, 11.255], [9.978, 0.842, 7.653], [9.97, 1.032, 6.038], [5.452, 10.163, 7.754], [8.366, 7.775, 5.614], [2.55, 2.971, 10.243], [2.732, 6.909, 7.311], [3.315, 8.171, 10.53], [0.962, 0.732, 5.43], [1.764, 9.795, 11.976], [3.196, 0.37, 10.193], [0.125, 9.891, 11.909], [9.45, 2.54, 5.678], [2.49, 1.681, 7.168], [5.923, 2.837, 16.195], [7.912, 9.303, 5.955], [6.126, 9.529, 11.56], [6.916, 8.208, 12.053], [9.066, 6.73, 6.669], [8.3, 4.177, 12.045], [4.341, 6.862, 6.965], [4.889, 5.607, 6.06], [3.197, 9.628, 11.224], [9.337, 5.275, 5.987], [9.728, 3.674, 9.28], [6.185, 9.29, 9.958], [0.046, 7.358, 6.999], [5.266, 6.423, 12.753], [9.252, 4.43, 10.69], [7.828, 9.237, 7.589], [9.687, 9.393, 22.084], [5.778, 5.982, 16.366], [0.221, 1.8, 15.932], [0.3, 0.643, 21.804], [7.018, 7.642, 23.175], [5.867, 2.393, 23.614], [4.428, 2.391, 22.094], [3.059, 9.384, 23.556], [7.148, 8.126, 17.629], [0.615, 5.893, 23.62], [7.661, 5.628, 12.383], [5.868, 5.896, 23.614], [8.391, 3.842, 13.806], [9.453, 2.377, 19.937], [7.019, 4.144, 23.18], [3.058, 5.888, 23.568], [4.187, 9.443, 19.955], [0.3, 4.141, 21.807], [9.684, 2.393, 22.086], [2.837, 7.694, 19.362], [3.022, 0.641, 21.609], [5.547, 4.141, 21.798], [3.058, 2.383, 23.573], [3.983, 7.968, 15.16], [9.686, 5.893, 22.083], [4.181, 2.417, 19.849], [0.615, 2.39, 23.624], [9.43, 5.779, 19.834], [6.501, 4.105, 18.278], [6.909, 9.364, 19.85], [9.721, 7.658, 18.127], [5.601, 2.266, 18.244], [10.422, 5.65, 17.976], [1.274, 4.076, 17.772], [0.268, 9.421, 18.202], [5.549, 7.639, 21.788], [4.43, 5.889, 22.093], [3.025, 7.629, 21.608], [8.306, 2.397, 23.552], [8.168, 7.707, 19.485], [6.946, 2.276, 19.793], [8.229, 1.175, 15.08], [1.767, 7.638, 23.193], [1.765, 4.138, 23.2], [8.275, 4.143, 21.595], [9.476, 9.407, 19.938], [5.414, 5.807, 18.284], [8.275, 0.647, 21.595], [7.016, 0.644, 23.177], [1.659, 9.394, 19.663], [2.884, 0.684, 19.483], [8.306, 9.394, 23.544], [2.698, 4.181, 19.348], [1.502, 10.094, 15.247], [8.115, 0.606, 19.5], [3.022, 4.131, 21.616], [0.616, 9.391, 23.621], [4.432, 9.389, 22.086], [9.543, 0.597, 18.039], [1.767, 0.639, 23.195], [1.792, 8.176, 17.384], [0.303, 7.644, 21.799], [8.01, 4.106, 19.546], [5.867, 9.393, 23.607], [8.307, 5.897, 23.547], [1.624, 6.052, 19.233], [8.277, 7.641, 21.592], [4.07, 5.806, 19.899], [4.029, 4.126, 17.754], [5.545, 0.643, 21.792], [0.156, 2.366, 18.218], [5.567, 9.435, 18.366], [2.185, 8.381, 15.549], [10.158, 0.453, 13.09], [7.126, 2.593, 14.812], [9.265, 3.949, 17.949], [6.842, 0.416, 11.977], [7.37, 7.024, 14.718], [2.053, 1.136, 16.026], [5.864, 2.321, 13.586], [6.928, 6.107, 19.598], [9.86, 0.367, 14.982], [9.451, 9.237, 15.898], [4.031, 5.05, 14.754], [8.311, 7.731, 16.212], [3.22, 2.235, 15.405], [1.641, 2.415, 19.66], [4.442, 7.694, 18.116], [6.766, 0.588, 17.924], [4.268, 0.563, 17.979], [5.099, 6.562, 14.713], [1.592, 0.708, 17.824], [4.232, 3.612, 15.844], [8.694, 5.672, 14.437]]}, "structure_after_r2SCAN": {"cell_angstrom": [10.5, 10.5, 29.0], "elements": "O O O O O Si Si O Si Si Si O Si Si O O O Si O Si Si O O Si Si Si O O O O O Si O O O O O O O O Si O O O Si O O O O O O O O Si O O O Si Si O Si Si Si O Si O Si O O O O O Hf O O O Hf O Hf O O O O O O O Hf O O O Hf Hf O O O O Hf O O O O O O Hf Hf O Hf O Hf O O Hf O O Hf Hf O O Hf O Hf O Hf O Hf O Hf O O Hf O Hf O O Hf O O O O O O O Hf Hf Ga O Ga O O O Ga O O Nb O O Ga O O O O O Nb O Ga Ga", "tags": "1010110000001111001011010011000100110011101000010101110010110100101101102112222212121122122122212121111111122221112221122112111222121212212112111111111111111111111111", "positions_angstrom": [[1.513, 6.915, 11.729], [6.463, 9.793, 5.376], [10.149, 5.874, 13.172], [7.145, 3.904, 5.757], [7.317, 3.019, 11.399], [9.446, 0.752, 9.218], [5.062, 9.721, 6.214], [4.737, 3.018, 6.3], [2.286, 0.317, 6.294], [1.471, 7.931, 7.563], [6.609, 5.971, 8.65], [3.157, 4.156, 8.03], [6.641, 6.688, 11.759], [0.546, 7.177, 12.979], [1.227, 7.838, 9.177], [9.443, 6.094, 16.027], [5.326, 6.929, 8.275], [5.747, 4.28, 6.492], [10.14, 8.469, 12.461], [3.699, 2.698, 7.49], [2.165, 7.121, 10.304], [2.607, 5.626, 9.945], [3.79, 0.089, 5.658], [6.222, 1.973, 12.012], [8.681, 3.822, 6.325], [6.807, 9.943, 8.644], [10.092, 10.201, 10.326], [4.612, 9.653, 12.071], [4.597, 8.189, 6.105], [6.177, 4.528, 8.043], [0.676, 4.201, 8.669], [3.746, 1.857, 10.113], [8.748, 3.639, 7.945], [8.982, 10.395, 5.437], [1.362, 7.405, 14.333], [6.647, 6.148, 10.235], [1.889, 9.407, 7.006], [8.011, 6.479, 7.929], [9.886, 2.165, 9.834], [7.812, 0.631, 9.173], [2.181, 4.241, 9.29], [4.516, 2.015, 8.709], [4.823, 2.096, 11.257], [9.978, 0.842, 7.653], [9.97, 1.032, 6.038], [5.452, 10.163, 7.754], [8.366, 7.775, 5.614], [2.522, 2.938, 10.22], [2.732, 6.909, 7.311], [3.405, 8.153, 10.436], [0.962, 0.732, 5.43], [1.82, 9.748, 11.891], [3.235, 0.334, 10.128], [0.187, 9.863, 11.832], [9.45, 2.54, 5.678], [2.49, 1.681, 7.168], [6.062, 2.844, 16.047], [7.912, 9.303, 5.955], [6.158, 9.549, 11.542], [7.002, 8.254, 12.022], [9.066, 6.73, 6.669], [8.302, 4.171, 11.953], [4.341, 6.862, 6.965], [4.889, 5.607, 6.06], [3.258, 9.593, 11.155], [9.337, 5.275, 5.987], [9.739, 3.658, 9.258], [6.184, 9.283, 9.948], [0.046, 7.358, 6.999], [5.333, 6.457, 12.661], [9.278, 4.437, 10.646], [7.828, 9.237, 7.589], [9.921, 9.394, 21.866], [6.002, 5.929, 16.188], [0.404, 1.837, 15.757], [0.534, 0.644, 21.586], [7.253, 7.644, 22.957], [6.101, 2.394, 23.396], [4.662, 2.392, 21.876], [3.293, 9.386, 23.339], [7.357, 8.142, 17.441], [0.849, 5.895, 23.402], [7.742, 5.652, 12.336], [6.102, 5.898, 23.396], [8.473, 3.817, 13.655], [9.682, 2.38, 19.715], [7.253, 4.145, 22.962], [3.292, 5.889, 23.35], [4.416, 9.451, 19.744], [0.535, 4.143, 21.59], [9.918, 2.395, 21.869], [3.065, 7.702, 19.157], [3.256, 0.643, 21.391], [5.782, 4.142, 21.58], [3.293, 2.385, 23.355], [4.169, 8.044, 15.054], [9.92, 5.895, 21.865], [4.403, 2.418, 19.654], [0.85, 2.392, 23.406], [9.671, 5.78, 19.614], [6.722, 4.097, 18.097], [7.134, 9.367, 19.65], [9.954, 7.675, 17.921], [5.812, 2.267, 18.071], [10.638, 5.662, 17.76], [1.492, 4.092, 17.571], [0.498, 9.432, 18.03], [5.783, 7.641, 21.571], [4.664, 5.89, 21.876], [3.259, 7.63, 21.39], [8.54, 2.398, 23.334], [8.393, 7.716, 19.273], [7.177, 2.276, 19.598], [8.366, 1.194, 14.953], [2.001, 7.64, 22.975], [2.0, 4.139, 22.982], [8.509, 4.144, 21.377], [9.704, 9.417, 19.728], [5.637, 5.791, 18.106], [8.509, 0.648, 21.377], [7.25, 0.645, 22.96], [1.885, 9.408, 19.486], [3.104, 0.69, 19.272], [8.54, 9.395, 23.327], [2.902, 4.196, 19.152], [1.633, 10.098, 15.088], [8.334, 0.612, 19.285], [3.257, 4.132, 21.398], [0.85, 9.392, 23.403], [4.666, 9.391, 21.868], [9.757, 0.59, 17.813], [2.002, 0.64, 22.978], [2.028, 8.191, 17.23], [0.537, 7.645, 21.581], [8.246, 4.106, 19.331], [6.102, 9.394, 23.389], [8.541, 5.898, 23.329], [1.848, 6.066, 19.021], [8.511, 7.642, 21.374], [4.289, 5.805, 19.705], [4.232, 4.132, 17.574], [5.78, 0.644, 21.574], [0.377, 2.381, 17.995], [5.786, 9.442, 18.167], [2.367, 8.412, 15.397], [10.26, 0.472, 12.971], [7.255, 2.588, 14.676], [9.486, 3.953, 17.725], [6.848, 0.458, 11.928], [7.473, 7.066, 14.552], [2.224, 1.151, 15.818], [5.928, 2.393, 13.509], [7.17, 6.111, 19.388], [9.998, 0.387, 14.861], [9.592, 9.235, 15.692], [4.123, 5.118, 14.668], [8.474, 7.747, 16.013], [3.351, 2.284, 15.193], [1.864, 2.415, 19.44], [4.682, 7.683, 17.933], [6.98, 0.594, 17.728], [4.476, 0.566, 17.77], [5.229, 6.593, 14.609], [1.809, 0.704, 17.619], [4.379, 3.629, 15.675], [8.766, 5.677, 14.29]]}, "run_times": ["melt and quench of 2 cells with the learned potential PET-MAD, 64 runs (166 atoms): 2,062 to 4,913 s each on 4 vCPUs (AMD EPYC, Intel Xeon).", "r²SCAN relaxation, 128 runs (166 atoms): 105 to 1,262 s each on 16 vCPUs (AMD EPYC, Intel Xeon).", "HSE06 single point, 4 runs (166 atoms): 441 to 734 s each on 16 vCPUs (AMD EPYC)."]}